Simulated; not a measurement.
{"formula": "RbHoTe2", "space_group": "R-3m", "property": "band gap", "method": {"name": "HSE06, without phonons or spin–orbit coupling, but for the values that name the coupling", "program": "our DFT code", "known_error": "In our tests on six semiconductors with 4f electrons in the core, HSE06's gap was narrower than the measured one, mostly an edge of absorption, by 0.35 eV on average and by up to 0.6."}, "notes": ["Real 4f levels can lie within the gap, and absorb light below it.", "Coordinates of k are in the reciprocal axes of the conventional cell.", "The remaining notes are on the crystal's structure and ground state.", "Ho is calculated as trivalent, with its 4f electrons held in the core, so their moment and levels are left out. Its PAW file is pslibrary's, regenerated with an added f projector that was set by agreement with VASP.", "The ground state's values with spin–orbit coupling are our DFT code's without it, plus the changes that VASP finds in r²SCAN, since our DFT code can't add it with our PAW files that hold 4f electrons in the core."], "caution": "The crystal's structure or ground state is in some doubt; see the notes after the results.", "structure": {"cell": {"a": 4.459, "c": 25.293}, "sites": [["Rb", "3a", 0, 0, 0], ["Ho", "3b", 0, 0, 0.5], ["Te", "6c", 0, 0, 0.2336]], "relaxed_in": "r²SCAN+rVV10", "starting_structure": "a calculated one, made by putting other elements into a structure from the Materials Project or the Crystallography Open Database and relaxing it with the learned potential PET-OMat"}, "values": {"band_gap_eV": 1.96, "gap_type": "indirect", "valence_top_at": "Γ", "conduction_bottom_at": "zone-boundary point k = (0, 0.5, 1)", "least_direct_gap_eV": 2.94, "least_direct_gap_at": "Γ", "band_gap_with_spin_orbit_eV": 1.65, "least_direct_gap_with_spin_orbit_eV": 2.58}, "ground_state": {"method": "r²SCAN+rVV10", "program": "our DFT code", "energy_above_hull_meV_per_atom": 0, "band_gap_eV": 1.59, "band_gap_with_spin_orbit_eV": 1.28, "magnetic_order_without_4f_moments": "none"}, "notes_on_the_results": {"notes": ["The gap with spin–orbit coupling is HSE06's, less the 0.31 eV that the coupling takes from the gap in VASP's r²SCAN on this structure. That is only an estimate, and may be too wide, since VASP's band edges weren't searched for. The least direct gap with it is estimated in the same way. The coupling can't be added in our DFT code, since our PAW files with 4f electrons in the core are only scalar-relativistic.", "The remaining notes are on the crystal's structure and ground state.", "An estimate puts this formula's other structure higher. It rests on a stored DFT result in our DFT code's r²SCAN, shifted by a fit to the scale of our DFT code's r²SCAN+rVV10. Only the shift depends on a structure that a learned potential relaxed.", "The ground state's band edges weren't searched for again with spin–orbit coupling, so its gap with that may be too wide."]}, "run_times": {"this_property": ["Our DFT code, HSE06 single point with band energies (4 atoms, 64 k-points, bands at 2 k-points): 38 s on 16 vCPUs (Intel Xeon)."]}}